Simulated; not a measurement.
{"formula": "BaNi6Ga12", "space_group": "R-3m", "property": "Bader charges", "method": {"name": "r²SCAN, with Bader's analysis of the density", "program": "our DFT code", "known_error": "In our tests on over 100 crystals, our DFT code's and VASP's mean charges of an element differed by 0.01 e in the median, and by about 0.3 e at most, in perchlorates, where our DFT code's match a calculation with all the electrons."}, "notes": ["Sites are numbered by element in the order of the structure's list, and are given only where an element's atoms differ by 0.05 e or more.", "A Bader charge is not an oxidation state: in a salt it's usually smaller, and in an alloy it also counts how the atoms share the space.", "Our own script averages the atoms' charges, and gives any maximum of the density on a bond between two like atoms of a non-metal or metalloid to those atoms.", "Electrons between the atoms, as in an electride, count as an atom's unless the density has a maximum there."], "structure": {"cell": {"a": 10.972, "c": 8.49}, "sites": [["Ba", "3a", 0, 0, 0], ["Ni", "18h", 0.1399, 0.8601, 0.5888], ["Ga", "18g", 0.381, 0, 0.5], ["Ga", "18h", 0.0888, 0.9112, 0.3337]], "relaxed_in": "r²SCAN", "starting_structure": "a calculated one from the Alexandria database"}, "values": {"mean_charges_e": {"Ba": 1.23, "Ni": -0.53, "Ga": 0.16}, "charges_of_unlike_sites_e": {"Ga1": 0.19, "Ga2": 0.14}, "mean_basin_volumes_Å3": {"Ba": 25.3, "Ni": 14.2, "Ga": 15.4}}, "ground_state": {"method": "r²SCAN", "program": "our DFT code", "energy_above_hull_meV_per_atom": 96, "magnetic_order": "none"}, "run_times": {"this_property": ["Our DFT code, r²SCAN single point with Bader charges (19 atoms, 7×7×7 k-mesh): 60 s on 16 vCPUs (Intel Xeon)."]}}